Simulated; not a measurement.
{"formula": "MgCd2F6", "space_group": "P4_2/mnm", "property": "relaxed structure and formation energy", "method": {"name": "r²SCAN", "program": "dft", "known_error": "On oxides and halides in our tests, it missed measured formation enthalpies by 0.07 eV per atom and volumes by 1% on average. Its competing phases and elements may have used any of our builds. Put on one zero, their energies agreed within 0.13 meV per atom in nine of ten, but about one magnetic run in fifty ended in another state."}, "notes": ["A learned potential took the relaxation's first steps, and DFT finished it. No distortion of lower symmetry was looked for, except any that an order of spins or orbitals brings, so the crystal may be unstable against one.", "The hull is built from a list of measured and predicted phases of these elements, in the same method. Most of those were relaxed by a learned potential and then loosely by DFT, which in a few left the potential's cell as it was.", "A label such as F1 counts that element's sites, in the structure's order.", "The formation energy is relative to hcp Mg, hcp Cd and F₂ molecules.", "Our list of phases has no other structure of this formula, so none was compared.", "The gap of a halide in r²SCAN is typically 25 to 35% too narrow, by our tests."], "values": {"formation_energy_eV_per_atom": -2.9, "energy_above_hull_meV_per_atom": 42, "cohesive_energy_eV_per_atom": 3.91, "band_gap_eV": 4.51, "gap_is_direct": false, "least_direct_gap_eV": 4.79, "density_g_per_cm3": 4.9, "volume_Å3_per_atom": 13.67, "magnetic_order": "none", "dimensions_of_bonding": 3, "is_polar": false, "nearest_neighbours_Å": {"Mg–F": 2.0, "Cd–F": 2.2}, "neighbours": {"Mg": "6 F at 2.00 Å [MgF₆ octahedron, angles 81 to 99°]", "Cd": "6 F (2 at 2.20, 2 at 2.24 and 2 at 2.25 Å) [CdF₆ octahedron, angles 71 to 102°]", "F1": "1 Mg at 2.00 Å and 2 Cd at 2.24 Å", "F2": "1 Mg at 2.00 Å and 2 Cd at 2.20 and 2.25 Å"}, "shortest_distances_of_other_pairs_Å": {"Cd–Cd": 3.32, "Mg–Cd": 3.35}, "lowest_mixture_of_other_formulas": [{"formula": "CdF2", "space_group": "Fm-3m", "share_of_atoms": 0.667, "formation_energy_eV_per_atom": -2.495, "structure_is_from": "the Materials Project"}, {"formula": "MgF2", "space_group": "P4_2/mnm", "share_of_atoms": 0.333, "formation_energy_eV_per_atom": -3.835, "structure_is_from": "the Materials Project"}], "energy_above_that_mixture_meV_per_atom": 42}, "structure": {"cell": {"a": 4.955, "c": 10.026}, "sites": [["Mg", "2a", 0, 0, 0], ["Cd", "4e", 0, 0, 0.3342], ["F", "4f", 0.2851, 0.2851, 0], ["F", "8j", 0.314, 0.314, 0.3484]], "relaxed_in": "r²SCAN", "before_relaxation": {"source": "a calculated one from the Alexandria database", "space_group": "P4_2/mnm", "cell": {"a": 5.04, "c": 10.189}, "sites": [["Mg", "2a", 0, 0, 0], ["Cd", "4e", 0, 0, 0.3344], ["F", "4f", 0.2852, 0.2852, 0], ["F", "8j", 0.3145, 0.3145, 0.3484]]}}, "notes_on_the_results": {"notes": ["Through its 6 F, Mg shares edges with 2 Cd, and corners with 8 Cd. Through its 6 F, Cd shares edges with 1 Mg and 1 Cd, and corners with 4 Mg and 4 Cd (Cd–F–Cd 122°).", "The relaxed crystal is itself among the listed phases, one from Alexandria.", "No moments survive from a start with parallel spins.", "The band gap is indirect, from a point near k = (0.43, 0, 0) to Γ. The least direct gap lies at Γ. Here k is in the reciprocal axes of the conventional cell."]}, "run_times": {"relaxation_and_ground_state": ["The learned potential PET-MAD, first guess at the structure, which DFT may not use (18 atoms): 13 s on 4 vCPUs (AMD EPYC).", "r²SCAN single point, 2 runs (18 atoms): 20 s (75 k-points, spin-polarised) and 23 s (192 k-points) on 4 vCPUs (Intel Xeon).", "r²SCAN relaxation (18 atoms, 75 k-points, 5 steps): 13 s on 16 vCPUs (Intel Xeon).", "r²SCAN single point with band energies (18 atoms, 75 k-points, bands at 47 k-points): 13 s on 16 vCPUs (Intel Xeon).", "r²SCAN single point with band energies (18 atoms, 75 k-points, bands at 20 k-points): 18 s on 4 vCPUs (Intel Xeon).", "Together these used 12 vCPU-minutes."]}}